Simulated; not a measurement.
{"defect": "interstitial H", "place": "1.7 Å into the InP from interface 2, the lower cation-terminated (001) face of InP under Al₂O₃", "stack": "Al₂O₃ on In-terminated InP(001)", "series": ["interstitial H in a stack of Al₂O₃ on In-terminated InP(001), by its depth at interface 2, the lower cation-terminated (001) face of InP under Al₂O₃"], "model": "The clean cell has 262 atoms and is 11.8 × 11.8 Å in the plane. It repeats 19 Å of InP and 13 Å of amorphous Al₂O₃, with no vacuum. The cell is a periodic stack of 19 Å of InP(001), at its own r²SCAN lattice in the plane, and 13 Å of amorphous Al₂O₃, of about 3.2 g/cm³. The channel's two faces have 34 In–O and 2 In–H bonds. The film has just enough oxygen to close every shell. The learned potentials NEP89 and PET-MAD melted the film and cooled it over about 140 ps, with restraints that kept the faces' chosen bonds, the layers and a small dipole, and kept it from crystallising. It was chosen from several such quenches for a clean gap and a weak field in the channel, in r²SCAN, as Al₂O₃ on cation-terminated In₀.₅Ga₀.₅As(001), whose elements were then changed. r²SCAN made and undid 12 defects in it, to let it settle, and relaxed its atoms and its period. A real interface has many local structures, and this is only one model. The disorder of so small a cell leaves a built-in field of about 0.5 V/nm in the film, in HSE06, which shifts its levels with depth.", "method": "Plane-wave PAW DFT in our DFT code, with waves that fade out about a cutoff of 510 eV and end at 561, the one k-point (¼, ¼, ¼) and 0.01 eV of Gaussian smearing. The meta-GGA r²SCAN and the screened hybrid HSE06 each relaxed all the atoms, at a fixed lattice. The learned potential PET-MAD, which knows no charge, relaxed 78 starts near this site and proposed 32 forms. Rough neutral single points, and then the relaxed states' orbitals, suggested which charges could be stable with the Fermi level between about -0.3 and 1.5 eV on HSE06's scale below. No charge past ±4 was tried, nor past ±2 in a cell that differs from the clean one only by an O atom or an added H. r²SCAN relaxed the likeliest forms, and some that were built by rule, with the charge +1, 0 or −1. In each charge that it held, it also relaxed any new form among the lowest two that another learned potential found from those forms and 32 or more distortions. That search had two rounds, whose starts and forms are counted together, repeats included. The second had more and other distortions, and handed up to twice as many forms to r²SCAN. HSE06 relaxed the lowest of them and further starts, with the charge +1, 0 or −1. Each charge's lowest state was then solved again, in every functional, with a free spin and a search for lower electronic states. A charge counts only if it stays at the defect. Its periodic images are removed by this study's own solution of Komsa and Pasquarello's model, with a Gaussian charge and a fitted dipole between layers of calculated permittivity, lined up at the far atoms. As a check, HSE06 relaxed each state again in a cell of twice the area, without that search. A layer's band edges are calculated apart, in the same functional on a k-mesh, and lined up by the potential at its inner atoms. They are the bulk material's, and lack a thin layer's confinement, though a monolayer's are those of the lone sheet. A crystal's have r²SCAN's shift from spin–orbit coupling, which nothing else has, and a glass's lie in the tails of its bands. No energy has vibrations or temperature.", "known_errors": "Against 10 measured levels of dangling bonds at Si and SiC under SiO₂, HSE06 was 0.58 eV off on average (28% of the gap). That failed our check, as it did no better between like cases than predicting no change. On Si its +1/0 levels were on average 0.31 eV too low (28%), and its 0/−1 levels 0.13 eV too high (12%). On SiC those of a C adatom over a second-layer C, which may not be the measured centre, were 2.01 eV too high (62%). Against 46 measured levels of main-group defects in bulk crystals, placed in the middle of such stacks' channels, HSE06 gave a value for 43, and was 0.13 eV off on average (7% of the gap). That missed our marks, but beat predicting no change between like cases. Against 24 measured levels of transition metals placed likewise, HSE06 was 0.18 eV off on average (13% of the gap). That passed our check. Against 9 measured levels in insulators, which are less surely assigned, HSE06 gave a value for 7, and was 0.54 eV off on average (8% of the insulator's calculated gap), mostly too low. That missed our marks, but beat predicting no change between like cases. Against 36 measured valence offsets at insulators, HSE06 was 0.73 eV off on average (36% of their size), mostly too low. That missed our marks, but beat predicting no change between like cases. HSE06's isotropic hyperfine couplings were a median of 22% from 9 measured ones. That missed our marks, but beat predicting no change between like cases. This stack's HSE06 barrier for electrons from the valence edge of InP into amorphous Al₂O₃, as a mean over its interfaces, is 0.16 eV (4%) over the median of 2 laboratories' measurements, which span 0.6 eV. A 4×4 k-mesh moved r²SCAN's formation energies of seven defects by up to 0.03 eV (about 1%) in a stack on Si that is 12 Å wide, and a Si vacancy's by 0.18 eV (about 5%) in one of 11 Å. The search for forms had one round unless the method says two, and it can miss a lower one, above all in a glass. After one round, a harder search put some charge over 0.1 eV lower in r²SCAN in 18 of 70 random defects, by 0.55 eV on average (19% of those formation energies) and up to 1.3. After two, a third round did so in 8 of 50 others, by 0.47 eV on average (23% of those formation energies) and up to 1.0. A state with fewer than two unpaired electrons had our DFT code's light search for lower electronic states, and its standard one lowered none of 180 such states. In 139 defects, VASP's r²SCAN levels on the same structures differed by 0.02 eV on average (0.8% of the first layer's HSE06 gap).", "notes": ["In charge −1 it lies 3.3 Å into the InP from interface 2, the lower cation-terminated (001) face of InP under Al₂O₃.", "At a level outside the gap of InP, one of the two charges would in time give its carrier to those bands. It stays at the defect here, since this thin cell's gap is wider or its own atoms hold it."], "conventions": "Edges, levels and orbitals count from each functional's own valence edge of InP, where that layer comes nearest to the defect. A formation energy has the Fermi level there, and exchanges atoms with H₂ molecules. Atoms keep their numbers in the clean stack. The near atoms' places count from the defect's centre, with z across the layers. Each is at its periodic image nearest that, so a bond may cross the cell's edge. An IAO charge is an atom's charge in our DFT code's intrinsic atomic orbitals. A distortion includes any shift of whole layers against each other, which so small a cell can exaggerate.", "band_edges_eV": {"HSE06": {"InP": {"valence": 0.0, "conduction": 1.32}, "amorphous Al₂O₃": {"valence": -1.3, "conduction": 4.14}}, "HISS": {"InP": {"valence": 0.0, "conduction": 1.7}, "amorphous Al₂O₃": {"valence": -1.74, "conduction": 4.76}}, "TASK": {"InP": {"valence": 0.0, "conduction": 1.78}, "amorphous Al₂O₃": {"valence": -0.83, "conduction": 5.29}}, "r²SCAN": {"InP": {"valence": 0.0, "conduction": 1.0}, "amorphous Al₂O₃": {"valence": -0.75, "conduction": 3.63}}, "G₀W₀ from HSE06, in the bulk crystal, on HSE06's scale, with no like correction to the defect's levels": {"known_error": "G₀W₀'s edges aren't shown to be better than the hybrids'. It has no vertex terms or vibrations, its gap of Si is 1.41 eV, or 26% over the 1.12 measured at room temperature, and a start from r²SCAN made seven crystals' gaps 6 to 15% narrower.", "InP": {"valence": -0.57, "conduction": 0.9}}}, "lowest held charges as the Fermi level rises through the gap of InP": {"HSE06": ["+1"], "HISS": ["+1", "−1"], "TASK": ["+1", "−1"], "r²SCAN": ["+1"]}, "charge_transition_levels": [{"charges": "+1/0", "eV": {"HSE06": 1.52, "HISS": 1.82, "TASK": 1.38, "r²SCAN": 1.2}, "against InP": {"over the conduction edge": ["HSE06", "HISS", "r²SCAN"], "in the gap": ["TASK"]}, "in_HSE06": {"both_charges_can_be_the_lowest": false, "mass_weighted_distortion_angstrom_root_u": 6.1, "that without the shift of the whole InP against the rest": 5.0, "note": "The two charges differ in their bonds, so the distortion and any relaxation energy include that rebonding, which may have a barrier.", "from the edges of InP, eV": {"over_valence": 1.52, "under_conduction": -0.2}, "from the edges of amorphous Al₂O₃, eV": {"over_valence": 2.81, "under_conduction": 2.62}, "at the fixed atoms of charge 0": {"vertical_level_eV": 0.98, "relaxation_energy_eV": 0.54}, "eV in a cell of twice the area": 1.58}}, {"charges": "+1/−1", "eV": {"HSE06": 1.42, "HISS": 1.69, "TASK": 1.31, "r²SCAN": 1.14}, "against InP": {"over the conduction edge": ["HSE06", "r²SCAN"], "in the gap": ["HISS", "TASK"]}, "in_HSE06": {"both_charges_can_be_the_lowest": true, "mass_weighted_distortion_angstrom_root_u": 14.0, "that without the shift of the whole InP against the rest": 12.6, "note": "The two charges differ in their bonds, so the distortion and any relaxation energy include that rebonding, which may have a barrier.", "from the edges of InP, eV": {"over_valence": 1.42, "under_conduction": -0.1}, "from the edges of amorphous Al₂O₃, eV": {"over_valence": 2.72, "under_conduction": 2.72}, "eV in a cell of twice the area": 1.46}}, {"charges": "0/−1", "eV": {"HSE06": 1.32, "HISS": 1.57, "TASK": 1.25, "r²SCAN": 1.08}, "against InP": {"in the gap": ["HSE06", "HISS", "TASK"], "over the conduction edge": ["r²SCAN"]}, "in_HSE06": {"both_charges_can_be_the_lowest": false, "mass_weighted_distortion_angstrom_root_u": 11.0, "note": "The two charges differ in their bonds, so the distortion and any relaxation energy include that rebonding, which may have a barrier.", "from the edges of InP, eV": {"over_valence": 1.32, "under_conduction": 0.0}, "from the edges of amorphous Al₂O₃, eV": {"over_valence": 2.62, "under_conduction": 2.82}, "at the fixed atoms of charge −1": {"vertical_level_eV": 0.51, "relaxation_energy_eV": 0.82}, "eV in a cell of twice the area": 1.33}}], "U = E(q+1) + E(q−1) − 2E(q), in eV, by q": {"0": {"HSE06": -0.19, "HISS": -0.25, "TASK": -0.13, "r²SCAN": -0.12}}, "charge_states": [{"charge": "+1", "formation_energy_eV": {"HSE06": -0.65, "HISS": -0.92, "r²SCAN": -0.33}, "in_HSE06": {"net_spin_moment_mu_B": 0, "atoms": [{"atom": "H263", "bonds_angstrom": {"P10": 1.408}, "iao_charge": 0.0}, {"atom": "In1", "bonds_angstrom": {"O119": 2.057, "O251": 2.136, "P9": 2.599, "P16": 2.6}, "bond_angles_degrees": [83.0, 98.7, 103.2, 106.1, 106.3, 150.9], "iao_charge": 0.9, "iao_charge_in_the_clean_stack": 0.93}, {"atom": "O121", "bonds_angstrom": {"Al197": 1.818, "Al258": 1.818, "In2": 2.207}, "bond_angles_degrees": [87.9, 105.8, 128.5], "iao_charge": -0.87, "iao_charge_in_the_clean_stack": -0.89}, {"atom": "In2", "bonds_angstrom": {"H122": 1.7, "O118": 2.082, "O121": 2.207, "P9": 2.537}, "bond_angles_degrees": [79.4, 87.3, 99.8, 107.0, 123.9, 135.5], "iao_charge": 0.77, "iao_charge_in_the_clean_stack": 0.62}, {"atom": "P10", "bonds_angstrom": {"H263": 1.408, "In21": 2.556, "In20": 2.632, "In7": 2.681}, "bond_angles_degrees": [88.4, 99.3, 108.5, 109.3, 109.6, 132.5], "iao_charge": -0.19, "iao_charge_in_the_clean_stack": -0.36}], "new_bonds_angstrom": {"In2–O121": 2.21, "P10–H263": 1.41}, "broken_bonds_angstrom": {"In1–O121": 2.71, "In2–P10": 3.63}, "largest_move_of_a_host_atom_angstrom": {"within 5 Å": 1.02, "beyond": 0.24}, "included_correction_for_periodic_images_eV": 0.05, "near_atoms_angstrom": {"H263": [0.2, -0.15, -0.12], "P10": [0.96, 0.93, 0.37], "H122": [-0.03, -0.39, -2.26], "In2": [-1.56, -0.77, -1.61], "In20": [-0.9, 2.13, 1.8], "In21": [2.2, -0.72, 1.88], "P9": [-2.41, -2.26, 0.25], "In7": [2.62, 1.81, -1.54], "O118": [-3.3, 0.28, -2.05], "P26": [0.63, -2.19, 3.27], "P25": [-2.39, 0.63, 3.21], "P13": [3.5, -2.22, 0.24], "In18": [-0.92, -3.61, 1.86], "P11": [-2.56, 3.4, 0.31], "In17": [-3.92, -0.77, 1.68], "O121": [-2.53, -2.16, -3.02], "O127": [1.77, 2.63, -3.19], "Al197": [-3.92, -0.99, -3.11], "Al258": [-1.28, -2.53, -4.3], "In1": [-3.58, -3.97, -1.31], "O119": [-2.19, -5.44, -1.69], "O251": [-4.33, -4.54, -3.23], "P16": [-5.15, -5.09, 0.44]}}, "change of HSE06's formation energy in a cell of twice the area, eV": -0.02, "higher_forms_without_the_electronic_search": {"r²SCAN": [{"eV_higher": 0.68, "net_spin_moment_mu_B": 0, "new_bonds_angstrom": {"P25–H263": 1.43}, "broken_bonds_angstrom": {"In17–P25": 3.6}}, {"eV_higher": 0.71, "net_spin_moment_mu_B": 0, "new_bonds_angstrom": {"P25–H263": 1.43}, "broken_bonds_angstrom": {"P25–In34": 3.49}}, {"eV_higher": 0.94, "net_spin_moment_mu_B": 0, "new_bonds_angstrom": {"P25–H263": 1.42}, "broken_bonds_angstrom": {"P25–In35": 3.36}}, {"eV_higher": 1.05, "net_spin_moment_mu_B": 0, "new_bonds_angstrom": {"P26–H263": 1.43}, "broken_bonds_angstrom": {"P26–In37": 3.24}}]}}, {"charge": "0", "formation_energy_eV": {"HSE06": 0.87, "HISS": 0.9, "r²SCAN": 0.87}, "in_HSE06": {"net_spin_moment_mu_B": 1, "atoms": [{"atom": "H263", "bonds_angstrom": {"P10": 1.416}, "iao_charge": -0.01}, {"atom": "In7", "bonds_angstrom": {"O127": 2.079, "O117": 2.23, "P15": 2.778, "P10": 2.85}, "bond_angles_degrees": [77.2, 99.2, 109.7, 111.0, 125.7, 133.0], "iao_charge": 0.7, "iao_charge_in_the_clean_stack": 0.88}, {"atom": "In1", "bonds_angstrom": {"O119": 2.078, "O251": 2.114, "P16": 2.616, "P9": 2.627}, "bond_angles_degrees": [85.0, 96.0, 103.2, 105.2, 107.5, 151.6], "iao_charge": 0.91, "iao_charge_in_the_clean_stack": 0.93}, {"atom": "O121", "bonds_angstrom": {"Al258": 1.817, "Al197": 1.819, "In2": 2.227}, "bond_angles_degrees": [87.6, 106.1, 129.3], "iao_charge": -0.87, "iao_charge_in_the_clean_stack": -0.89}, {"atom": "In2", "bonds_angstrom": {"H122": 1.705, "O118": 2.088, "O121": 2.227, "P9": 2.533}, "bond_angles_degrees": [79.0, 87.3, 98.6, 104.7, 127.0, 134.0], "iao_charge": 0.76, "iao_charge_in_the_clean_stack": 0.62}, {"atom": "P10", "bonds_angstrom": {"H263": 1.416, "In21": 2.542, "In20": 2.563, "In7": 2.85}, "bond_angles_degrees": [87.6, 94.1, 102.3, 108.2, 111.2, 140.9], "iao_charge": -0.2, "iao_charge_in_the_clean_stack": -0.36}], "new_bonds_angstrom": {"In2–O121": 2.23, "P10–H263": 1.42, "O165–Al213": 2.19}, "broken_bonds_angstrom": {"In1–O121": 2.68, "In2–P10": 3.62}, "largest_move_of_a_host_atom_angstrom": {"within 5 Å": 0.86, "beyond": 0.32}, "hirshfeld_spins": {"In7": 0.32, "P15": 0.09, "O117": 0.09, "P10": 0.08}, "hyperfine_couplings_MHz": [{"atom": "In7", "isotope": "In-115", "isotropic": 6912.2, "principal_values": [6872.9, 6898.9, 6965.0]}, {"atom": "In23", "isotope": "In-115", "isotropic": 576.0, "principal_values": [555.4, 559.6, 613.1]}, {"atom": "In20", "isotope": "In-115", "isotropic": 553.6, "principal_values": [533.5, 536.5, 590.9]}, {"atom": "P15", "isotope": "P-31", "isotropic": 508.3, "principal_values": [486.9, 495.1, 542.8]}], "localised_orbitals": [{"eV": 1.14, "spin": "up", "filling": 1.0, "share_on_the_near_atoms": 0.53, "largest_shares": {"In7": 0.28, "P15": 0.1, "O117": 0.09, "P10": 0.08}}], "included_correction_for_periodic_images_eV": 0.0, "near_atoms_angstrom": {"H263": [0.0, 0.0, 0.0], "P10": [0.84, 1.06, 0.41], "H122": [0.03, -0.55, -2.22], "In2": [-1.53, -0.8, -1.58], "In21": [2.1, -0.63, 1.83], "In20": [-0.94, 2.17, 1.87], "P9": [-2.47, -2.26, 0.26], "In7": [2.75, 1.7, -1.61], "O118": [-3.26, 0.27, -2.04], "P26": [0.59, -2.14, 3.27], "P13": [3.47, -2.17, 0.25], "In18": [-0.95, -3.57, 1.85], "P25": [-2.45, 0.68, 3.28], "P11": [-2.59, 3.46, 0.35], "In17": [-3.93, -0.72, 1.71], "O121": [-2.52, -2.18, -3.03], "O127": [1.79, 2.57, -3.23], "O117": [4.03, 0.23, -2.7], "P15": [3.29, 3.58, 0.36], "Al197": [-3.9, -1.0, -3.08], "Al258": [-1.27, -2.55, -4.3], "In1": [-3.64, -3.96, -1.36], "O119": [-2.22, -5.43, -1.73], "O251": [-4.4, -4.49, -3.26], "P16": [-5.19, -5.04, 0.44]}}, "change of HSE06's formation energy in a cell of twice the area, eV": 0.05, "higher_forms_without_the_electronic_search": {"r²SCAN": [{"eV_higher": 0.71, "net_spin_moment_mu_B": 1, "new_bonds_angstrom": {"P25–H263": 1.45}, "broken_bonds_angstrom": {"P25–In35": 3.09}}, {"eV_higher": 0.8, "net_spin_moment_mu_B": 1, "new_bonds_angstrom": {"P26–H263": 1.46}, "broken_bonds_angstrom": {"P26–In37": 3.03}}, {"eV_higher": 1.15, "net_spin_moment_mu_B": 1, "new_bonds_angstrom": {"In20–H263": 2.0}}]}}, {"charge": "−1", "formation_energy_eV": {"HSE06": 2.19, "HISS": 2.47, "r²SCAN": 1.95}, "in_HSE06": {"net_spin_moment_mu_B": 0, "atoms": [{"atom": "H263", "bonds_angstrom": {"P10": 1.424}, "iao_charge": -0.01}, {"atom": "In7", "bonds_angstrom": {"O127": 2.168, "O117": 2.32}, "bond_angles_degrees": [94.8], "iao_charge": 0.47, "iao_charge_in_the_clean_stack": 0.88}, {"atom": "P10", "bonds_angstrom": {"H263": 1.424, "In20": 2.514, "In21": 2.531, "In2": 2.661}, "bond_angles_degrees": [82.8, 86.6, 88.3, 117.1, 118.2, 123.2], "iao_charge": -0.2, "iao_charge_in_the_clean_stack": -0.36}, {"atom": "P15", "bonds_angstrom": {"In8": 2.493, "In23": 2.498, "In24": 2.515}, "bond_angles_degrees": [96.2, 97.2, 104.4], "iao_charge": -0.38, "iao_charge_in_the_clean_stack": -0.35}], "new_bonds_angstrom": {"P10–H263": 1.42, "O165–Al213": 2.13}, "broken_bonds_angstrom": {"In7–P10": 3.44, "In7–P15": 3.16}, "largest_move_of_a_host_atom_angstrom": {"within 5 Å": 0.94, "beyond": 0.42}, "localised_orbitals": [{"eV": 0.69, "spin": "both", "filling": 1.0, "share_on_the_near_atoms": 0.51, "largest_shares": {"In7": 0.38, "P15": 0.14, "O117": 0.07}}], "included_correction_for_periodic_images_eV": 0.04, "near_atoms_angstrom": {"P10": [0.0, 0.41, 0.69], "H263": [-0.82, -0.4, 1.53], "In2": [-1.34, -0.65, -1.35], "H122": [0.08, -0.88, -2.33], "In21": [2.03, -0.69, 1.74], "In7": [2.37, 1.27, -1.65], "In20": [-1.08, 2.28, 1.97], "P9": [-2.5, -2.27, 0.27], "O118": [-3.12, 0.3, -1.98], "P26": [0.56, -2.17, 3.31], "P13": [3.48, -2.15, 0.2], "In18": [-0.99, -3.57, 1.85], "P25": [-2.56, 0.74, 3.34], "In17": [-3.95, -0.71, 1.71], "P11": [-2.61, 3.54, 0.36], "O121": [-2.5, -2.24, -3.01], "O127": [1.85, 2.55, -3.31], "P15": [3.2, 3.6, 0.32], "O117": [4.13, 0.23, -2.76], "In24": [4.8, 2.27, 1.74], "In23": [2.08, 5.15, 1.92], "In8": [4.89, 5.22, -0.54]}}, "change of HSE06's formation energy in a cell of twice the area, eV": 0.05, "higher_forms_without_the_electronic_search": {"r²SCAN": [{"eV_higher": 0.24, "net_spin_moment_mu_B": 0, "new_bonds_angstrom": {"In20–H263": 1.98, "In21–H263": 2.08}}, {"eV_higher": 0.35, "net_spin_moment_mu_B": 0, "new_bonds_angstrom": {"In18–H263": 2.02, "In33–H263": 2.09}}, {"eV_higher": 0.83, "net_spin_moment_mu_B": 0, "new_bonds_angstrom": {"P25–H263": 1.46}, "broken_bonds_angstrom": {"P25–In35": 3.01}}, {"eV_higher": 0.9, "net_spin_moment_mu_B": 0, "new_bonds_angstrom": {"P26–H263": 1.47}, "broken_bonds_angstrom": {"P26–In37": 2.97}}]}}], "agreement_of_the_functionals": {"formation_energies_of_one_sign": "3 of 3"}, "run_times": ["r²SCAN relaxation in our DFT code, 27 runs (262 to 263 atoms): 98 to 904 s each on 16 vCPUs (AMD EPYC, AMD EPYC 9755, Intel Xeon, Intel Xeon 6975P-C).", "search of the defect's forms with the learned potential PET-MAD, 2 runs (263 atoms): 245 to 364 s each on 16 vCPUs (Intel Xeon).", "r²SCAN single point with a search for lower states in our DFT code, 4 runs (262 to 263 atoms): 168 to 370 s each on 16 vCPUs (AMD EPYC, AMD EPYC 9755, Intel Xeon).", "r²SCAN rough single points on the proposed forms in our DFT code, 5 runs (263 atoms): 169 to 381 s each on 16 vCPUs (AMD EPYC, Intel Xeon).", "relaxations with a learned potential, and not DFT, 6 runs (263 atoms): 7 to 16 s each on one shared H100.", "HSE06 relaxation in our DFT code, 4 runs (262 to 263 atoms): 233 to 673 s each on 32 vCPUs (AMD EPYC, AMD EPYC 9755).", "HSE06 single point with a search for lower states in our DFT code (262 atoms): 54 s on one H200.", "HSE06 single point with a search for lower states in our DFT code, 3 runs (263 atoms): 739 to 1,907 s each on 32 vCPUs (AMD EPYC).", "HISS single point with a search for lower states in our DFT code, 3 runs (263 atoms): 62 to 123 s each on one H100.", "HISS single point with a search for lower states in our DFT code (262 atoms): 61 s on one H200.", "TASK single point with a search for lower states in our DFT code, 3 runs (263 atoms): 15 to 19 s each on one H100.", "TASK single point with a search for lower states in our DFT code (262 atoms): 163 s on 16 vCPUs (AMD EPYC).", "HSE06 single point with a search for lower states in our DFT code, 2 runs (263 atoms): 46 to 56 s each on one H100.", "r²SCAN relaxation in our DFT code (262 atoms): 13 s on one H100.", "HSE06 relaxation in our DFT code (524 atoms): 54 s on one H200.", "HSE06 relaxation in our DFT code, 3 runs (525 atoms): 50 to 150 s each on one H100."]}